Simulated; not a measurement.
{"formula": "TiFeP", "space_group": "Pnma", "property": "dilute substitutional solute", "of": {"solute": "F", "on_the_site_of": "P"}, "method": {"name": "r²SCAN supercell, relaxed in a fixed cell and corrected for its strain", "program": "dft", "known_error": "In pure non-magnetic metals, plain r²SCAN missed 22 measured heats of solution by 0.13 eV on average and up to 0.5, 32 changes of volume by 0.6 Å³ and up to 3.8, with transition metals' the worst, and 18 bindings with a vacancy by 0.07 eV and up to 0.2, and all three heats at saturation were 0.3 to 0.7 eV too high; no compound was checked; no magnet was checked in this functional."}, "notes": ["One atom of F took the place of one of P in an antiferromagnetic supercell of 72 atoms that repeats every 9.4 Å, and the atoms were relaxed in the fixed cell.", "The remaining notes are on the crystal's structure and ground state.", "r²SCAN puts the magnetic metals Cr, Fe and Co too low in energy beside many of their compounds, so one that has been made can seem unstable, most of all where that element is among its competing phases.", "r²SCAN can give a metal moments that are too large, or that the real one lacks, and can choose the wrong order."], "values": {"replaces": "P", "heat_of_solution_from_its_element_eV": -1.16, "chemical_potential_of_the_replaced_atom_for_that_heat_from_its_element_eV": -2.33, "heat_of_solution_at_saturation_eV": 3.51, "change_of_volume_Å3_per_solute_atom": 2.7}, "structure": {"cell": {"a": 6.115, "b": 3.433, "c": 7.19}, "sites": [["Ti", "4c", 0.0344, 0.25, 0.1691], ["Fe", "4c", 0.1356, 0.25, 0.5634], ["P", "4c", 0.2604, 0.25, 0.8688]], "relaxed_in": "r²SCAN", "starting_structure": "a calculated one from the Materials Project"}, "ground_state": {"method": "r²SCAN", "program": "dft", "energy_above_hull_meV_per_atom": 16, "magnetic_order": "antiferromagnetic"}, "notes_on_the_results": {"notes": ["Its heat of solution on P is −1.16 eV, counted from F₂ molecules, so dissolving it gives off heat. That is for the growth of the host that favours the solute most, with a chemical potential, counted from the element at 0 K, of −2.33 eV for P, in equilibrium with solid TiFe₂ (structure by analogy) and solid Ti₇P₄ from the Materials Project. At saturation the heat on P is 3.51 eV, with chemical potentials, counted from the elements at 0 K, of −4.67 eV for F and −2.33 eV for P, in equilibrium with solid TiF₃ from the Materials Project, solid TiFe₂ (structure by analogy) and solid Ti₇P₄ from the Materials Project. That heat depends on how stable solid TiFe₂ really is, for which only a predicted structure was used. The higher the heat at saturation, the less dissolves there. The other elements' sites weren't calculated, and may be cheaper.", "Relaxing moves the nearest atoms: 4 Fe by 0.03 Å outwards on average; 5 Ti by 0.05 Å outwards on average. The F ends 0.90 Å off the site, and as nearest neighbours has 3 Ti at 2.02 to 2.11 Å. By the cell's stress and the host's bulk modulus, each atom of F would swell the crystal by 2.7 Å³, or 22% of a mean atom's volume. The F has next to no moment.", "No site between the atoms was calculated. The cell was relaxed again after the F had been pushed 0.3 Å off its place, so that no symmetry could hold it. That gained no more than 0.02 eV. A lower form may still have been missed. Zero-point motion and the entropy of vibrations are left out.", "The remaining notes are on the crystal's structure and ground state.", "The crystal lies 16 meV per atom above another structure of this formula, one from the Materials Project in space group P-62m."]}, "run_times": {"this_property": ["Choice of a supercell: 2 s on 16 vCPUs (AMD EPYC).", "r²SCAN single point, 4 runs (spin-polarised): from 30 s (12 atoms, 900 k-points) to 9.0 min (72 atoms, 150 k-points) on 16 vCPUs (AMD EPYC), summing to 11 min.", "r²SCAN relaxation in a fixed cell, 3 runs (72 atoms, 3×3×3 k-mesh, spin-polarised): from 2.4 min (4 steps) to 4.8 min (6 steps) on 16 vCPUs (AMD EPYC), summing to 11 min.", "Together these used 5.9 vCPU-hours.", "Its runs, timed or not, include those on the perfect crystal, but not any shared ones behind its elements' energies and its competing phases."]}}